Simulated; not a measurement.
{"formula": "RhPd3Pt4", "space_group": "I4/mmm", "property": "orbital make-up of the electronic states", "method": {"name": "r²SCAN, with Löwdin's projections of the states", "program": "our DFT code", "known_error": "In our tests on 61 crystals, our DFT code and VASP agreed within 0.05 eV on a centre and 1 point on a share nine times in ten, but another choice of orbitals often changes a share by 10 to 60% of itself, and typically moves a centre by 0.1 eV, or by 0.3 for an early metal's d and 0.7 for a metal's p."}, "notes": ["Our DFT code projects the states on free atoms' orbitals, made orthogonal by Löwdin's method, and our own script averages over energy, so counts and shares are approximate.", "A shell's centre is the mean energy of the middle 80% of its filled states, over all its element's atoms, and its marks are the means around their 10% and 90% points. Its count includes its share of the bonds, so a formally empty shell has one too.", "Energies are from the Fermi level, and states are counted down to −12 eV. A shell may have gaps between its marks, so its centre is a mean and needn't be a level. Weight in a distant band can pull a mark far out, and the centre too.", "Densities of states are of both spins, and are converged to about 5%, except beside narrow peaks and in dips. Those at the Fermi level are averaged over about 0.1 eV, so beside a steep edge they take in its tail.", "The rest of the states lies in shells that aren't named, such as most elements' outer s, or in no orbital, as between the atoms. Most metals' empty p shells aren't projected on, so their neighbours' counts and shares take in part of that weight.", "These states are calculated without spin–orbit coupling, which would split Pt 5d.", "The remaining notes are on the crystal's structure and ground state.", "The magnetic orders were compared without spin–orbit coupling, which is strong on Rh, and can change which is lowest.", "r²SCAN can give a metal moments that are too large, or that the real one lacks, and can choose the wrong order."], "values": {"filled_shells": {"Rh 4d": {"electrons_per_atom": 8.2, "centre_eV": -2.65, "lower_mark_eV": -5.5, "upper_mark_eV": -0.4}, "Pd 4d": {"electrons_per_atom": 9.2, "centre_eV": -2.91, "lower_mark_eV": -5.4, "upper_mark_eV": -0.6}, "Pt 5d": {"electrons_per_atom": 8.9, "centre_eV": -3.3, "lower_mark_eV": -5.7, "upper_mark_eV": -0.7}}, "states_at_the_fermi_level_per_eV_per_atom": 1.49, "mean_states_per_eV_per_atom_in_ranges_from_the_fermi_level": {"−1.5 to 0 eV": 1.44, "−0.3 to 0 eV": 1.56, "0 to 0.3 eV": 1.3, "0 to 1.5 eV": 0.6}, "shares_at_the_fermi_level_percent": {"Pt 5d": 46, "Pd 4d": 32, "Rh 4d": 17, "the rest": 5}, "states_at_the_fermi_level_per_eV_per_atom_of_its_element": {"Rh 4d": 2.04, "Pd 4d": 1.26, "Pt 5d": 1.38}}, "structure": {"cell": {"a": 3.901, "c": 15.739}, "sites": [["Rh", "2a", 0, 0, 0], ["Pd", "2b", 0, 0, 0.5], ["Pd", "4e", 0, 0, 0.2498], ["Pt", "8g", 0, 0.5, 0.123]], "relaxed_in": "r²SCAN", "starting_structure": "a calculated one from the Alexandria database"}, "ground_state": {"method": "r²SCAN", "program": "our DFT code", "energy_above_hull_meV_per_atom": 15, "magnetic_order": "ferromagnetic"}, "notes_on_the_results": {"notes": ["Within 1.5 eV of the Fermi level the density of states, per eV and atom and averaged over about 0.1 eV, is highest (1.70) at −0.35 eV. Within 1.5 eV of the Fermi level it is lowest (0.21) at +1.25 eV.", "The remaining notes are on the crystal's structure and ground state.", "Spin–orbit coupling takes the ground state's largest spin moment from 0.76 to 0.39 μB."]}, "run_times": {"this_property": ["Our DFT code, r²SCAN single point with density of states, 2 runs (8 atoms, 17×17×17 k-mesh for the density of states, spin-polarised): 48 s (9×9×9 k-mesh) and 97 s (14×14×14 k-mesh) on 16 vCPUs (AMD EPYC)."]}}